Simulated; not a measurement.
{"formula": "NbP2S6", "space_group": "P1", "property": "orbital make-up of the electronic states", "method": {"name": "r²SCAN+rVV10, with Löwdin's projections of the states", "program": "our DFT code", "known_error": "In our tests on 61 crystals, our DFT code and VASP agreed within 0.05 eV on a centre and 1 point on a share nine times in ten, but another choice of orbitals often changes a share by 10 to 60% of itself, and typically moves a centre by 0.1 eV, or by 0.3 for an early metal's d and 0.7 for a metal's p."}, "notes": ["Our DFT code projects the states on free atoms' orbitals, made orthogonal by Löwdin's method, and our own script averages over energy, so counts and shares are approximate.", "A shell's centre is the mean energy of the middle 80% of its filled states, over all its element's atoms, and its marks are the means around their 10% and 90% points. Its count includes its share of the bonds, so a formally empty shell has one too.", "Energies are from the valence-band top, and states are counted down to −17 eV. A shell may have gaps between its marks, so its centre is a mean and needn't be a level. Weight in a distant band can pull a mark far out, and the centre too.", "The shares of the highest filled and the lowest empty state are means over any states that are degenerate with them. Those within 0.3 eV can differ, since a flatter band nearby can outweigh that state.", "The rest of the states lies in shells that aren't named, such as most elements' outer s, or in no orbital, as between the atoms. Most metals' empty p shells aren't projected on, so their neighbours' counts and shares take in part of that weight.", "The remaining notes are on the crystal's structure and ground state.", "Without a U, the gap in r²SCAN+rVV10 of a compound with moments on an open d shell can be several times too narrow.", "r²SCAN+rVV10 can choose the wrong magnetic order, or give one to a crystal that really has none."], "caution": "The crystal's structure or ground state is in some doubt; see the notes after the results.", "structure": {"cell": {"a": 5.988, "b": 6.06, "c": 7.207, "alpha": 65.69, "beta": 65.79, "gamma": 60.43}, "sites": [["Nb", "1a", 0, 0, 0], ["P", "1a", 0.6274, 0.5848, 0.1709], ["P", "1a", 0.7315, 0.6981, 0.8272], ["S", "1a", 0.0767, 0.3885, 0.7439], ["S", "1a", 0.2592, 0.868, 0.252], ["S", "1a", 0.4226, 0.7434, 0.7506], ["S", "1a", 0.6164, 0.2216, 0.2549], ["S", "1a", 0.7933, 0.033, 0.7456], ["S", "1a", 0.9172, 0.5774, 0.2479]], "relaxed_in": "r²SCAN+rVV10", "starting_structure": "a calculated one from the Alexandria database"}, "values": {"filled_shells": {"Nb 4d": {"electrons_per_atom": 3.8, "centre_eV": -3.36, "lower_mark_eV": null, "upper_mark_eV": -0.3}, "P 3p": {"electrons_per_atom": 2.9, "centre_eV": null, "lower_mark_eV": null, "upper_mark_eV": -3.4}, "S 3p": {"electrons_per_atom": 4.4, "centre_eV": -3.36, "lower_mark_eV": -6.7, "upper_mark_eV": -1.5}}, "shares_within_0.3_eV_of_the_valence_band_top_percent": {"Nb 4d": 60, "S 3p": 30, "P 3p": 5, "the rest": 5}, "shares_within_0.3_eV_of_the_conduction_band_bottom_percent": {"Nb 4d": 64, "S 3p": 26, "P 3p": 4, "the rest": 6}, "shares_of_the_highest_filled_state_percent": {"Nb 4d": 64, "S 3p": 27, "P 3p": 5, "the rest": 5}, "shares_of_the_lowest_empty_state_percent": {"Nb 4d": 69, "S 3p": 22, "P 3p": 3, "the rest": 6}, "other_spins_edge_below_the_valence_band_top_eV": 0.95, "other_spins_edge_above_the_conduction_band_bottom_eV": 0.18, "top_and_bottom_have_opposite_spins": false}, "ground_state": {"method": "r²SCAN+rVV10", "program": "our DFT code", "energy_above_hull_meV_per_atom": 39, "magnetic_order": "ferromagnetic", "kind_of_order_is_decided_in_this_method": false}, "notes_on_the_results": {"notes": ["Part of P 3p lies far down, among the s bands, which pull its lower mark down to −14.0 eV, and can pull its centre too, which comes out at −8.06 eV, so neither is given as a value.", "Part of Nb 4d lies far down, among the s bands, which pull its lower mark down to −9.1 eV, so that isn't given as a value.", "The remaining notes are on the crystal's structure and ground state.", "The crystal's relaxation began in space group R3 with 9 atoms in the primitive cell, and didn't keep that symmetry.", "The magnetic order is undecided, since the lowest states are too close to rank with confidence."]}, "run_times": {"this_property": ["Our DFT code, r²SCAN+rVV10 single point with density of states (9 atoms, 180 k-points, 1,089-point k-mesh for the density of states, spin-polarised): 89 s on 16 vCPUs (AMD EPYC)."]}}